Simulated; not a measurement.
{"formula": "Y2TaRuSi2", "space_group": "P-4m2", "property": "magnetic ground state among collinear orders", "method": {"name": "r²SCAN", "program": "dft", "known_error": "On metals with no moment on V to Ni or in an f shell in our tests, it told rightly whether a magnet has a net moment or is an antiferromagnet in 4 of 7, gave moments to 7 of 18 that have no magnetic order, and made weak magnets' moments several times too large. Its competing phases and elements may have used any of our builds. Put on one zero, their energies agreed within 0.13 meV per atom in nine of ten, but about one magnetic run in fifty ended in another state."}, "notes": ["The moments are spins alone, and a site's is that within a sphere whose radius is about 0.4 of its atom's shortest bond.", "The values with spin–orbit coupling rest on a further run, with no atom moved and the spins started along c. All the others leave it out.", "r²SCAN can give a metal moments that are too large, or that the real one lacks, and can choose the wrong order."], "caution": "Some of these results are doubtful; see the notes after them.", "structure": {"cell": {"a": 3.953, "c": 7.526}, "sites": [["Y", "2g", 0, 0.5, 0.3477], ["Ta", "1a", 0, 0, 0], ["Ru", "1b", 0.5, 0.5, 0], ["Si", "2g", 0, 0.5, 0.7748]], "relaxed_in": "r²SCAN", "starting_structure": "a calculated one from the Open Quantum Materials Database"}, "values": {"magnetic_order": "antiferromagnetic", "kind_of_order_is_decided_in_this_method": true, "net_moment_μB_per_formula_unit": 0.0, "site_moments_μB": {"Y": [0.17, -0.17]}, "with_spin_orbit": {"sizes_of_spin_moments_μB": {"Y": 0.16}}, "without_it_on_the_same_k_points": {"sizes_of_spin_moments_μB": {"Y": 0.17}}, "list_of_orders": [{"order": "the ground state's order (spins opposed in none of the Y–Y pairs at 3.95 Å and all at 5.93 Å)", "energy_meV_per_magnetic_atom": -6.0}, {"order": "parallel spins", "energy_meV_per_magnetic_atom": 0}, {"order": "spins opposed in 1/5 of the Y–Y pairs at 3.95 Å and all at 5.93 Å (0.2 μB on only 1/4 of the Y)", "energy_meV_per_magnetic_atom": 10.2}, {"order": "no moments", "energy_meV_per_magnetic_atom": 48}]}, "ground_state": {"method": "r²SCAN", "program": "dft", "energy_above_hull_meV_per_atom": 75}, "notes_on_the_results": {"notes": ["By their coarse meshes of k-points, the list's energies can be several meV off.", "Spins are parallel out to 5.59 Å, and opposed in all of the Y–Y pairs at 5.93 Å and in none at 6.66 Å. The spins form (001) layers 2.3 to 5.2 Å apart, two up and two down.", "This is the lowest state found from eight collinear starts. The list's distances and energies, per Y, are from rougher runs with fewer k-points, on the structure relaxed from parallel spins. With the full k-points, and relaxed only where that promised a gain, this state lies 7.0 meV per Y below parallel spins. Relaxing this order promised next to no gain, so its structure is the one to which the parallel start relaxed."]}}